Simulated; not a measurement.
{"formula": "PdTe2Se4I2", "space_group": "P-1", "property": "Bader charges", "method": {"name": "r²SCAN+rVV10, with Bader's analysis of the density", "program": "our DFT code", "known_error": "In our tests on over 100 crystals, our DFT code's and VASP's mean charges of an element differed by 0.01 e in the median, and by about 0.3 e at most, in perchlorates, where our DFT code's match a calculation with all the electrons."}, "notes": ["A Bader charge is not an oxidation state: in a salt it's usually smaller, and in an alloy it also counts how the atoms share the space.", "Our own script averages the atoms' charges, and gives any maximum of the density on a bond between two like atoms of a non-metal or metalloid to those atoms.", "The values leave out spin–orbit coupling.", "The remaining notes are on the crystal's structure and ground state.", "Without spin–orbit coupling, a narrow gap in r²SCAN+rVV10 of a compound of Sb, Te, Hg or Tl can be too wide as well as too narrow."], "caution": "The crystal's structure or ground state is in some doubt; see the notes after the results.", "structure": {"cell": {"a": 4.576, "b": 7.963, "c": 8.562, "alpha": 65.32, "beta": 87.27, "gamma": 80.73}, "sites": [["Pd", "1a", 0, 0, 0], ["Te", "2i", 0.1846, 0.7291, 0.2883], ["Se", "2i", 0.0569, 0.5209, 0.7544], ["Se", "2i", 0.1602, 0.2129, 0.4865], ["I", "2i", 0.4126, 0.8294, 0.8668]], "relaxed_in": "r²SCAN+rVV10", "starting_structure": "a calculated one, made by putting other elements into a structure from the Materials Project or the Crystallography Open Database and relaxing it with the learned potential PET-OMat"}, "values": {"mean_charges_e": {"Pd": 0.03, "Te": 0.55, "Se": -0.14, "I": -0.27}, "mean_basin_volumes_Å3": {"Pd": 20.7, "Te": 29.1, "Se": 29.9, "I": 40.7}}, "ground_state": {"method": "r²SCAN+rVV10", "program": "our DFT code", "energy_above_hull_meV_per_atom": 23, "magnetic_order": "none"}, "notes_on_the_results": {"notes": ["The remaining notes are on the crystal's structure and ground state.", "The crystal's relaxation moved far from the starting structure."]}, "run_times": {"this_property": ["Our DFT code, r²SCAN+rVV10 single point with Bader charges (9 atoms, 160 k-points): 15 s on 16 vCPUs (AMD EPYC)."]}}